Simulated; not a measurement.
{"formula": "Ba2SrWO6", "space_group": "R-3", "property": "core-level shift in X-ray photoemission", "of": {"line": "Sr 3d", "reference": "strontium, in space group 225"}, "method": {"name": "r²SCAN without spin–orbit coupling, with a core electron taken out of one atom in a supercell of 40 atoms, and the valence electrons relaxed (ΔSCF). Our own script subtracts the reference crystal's result", "program": "VASP 6.6.1, with our DFT code and pydefect 0.10.1 for a charged supercell's images", "known_error": "In our tests on 16 lines of oxides with a gap, 11 shifts were 0.4 to 1.5 eV above the measured ones, by 1.1 on average, and the others, which were Ti's and those of the narrow-gap Bi₂O₂Se, were up to 0.8 below them."}, "notes": ["The hole leaves the supercell charged. The screening part includes a correction of +0.58 eV for its periodic images, with the electrons' permittivity of 4.1 that our DFT code gives in r²SCAN.", "Counted from the valence band's top, as the known error's measurements of such crystals are too, a shift tells as much of that top as of the atom's charge. Counted from the Fermi level, as most spectra are, the line would lie higher by up to that top's real distance from the conduction band. The top is r²SCAN's, whose error differs between kinds of state, so a small shift between two crystals with unlike tops may be the functional's.", "A positive shift is a higher binding energy than the reference's. The initial-state part is from the level's depth in the ground state, and the screening part is positive where the hole is screened less well than in the reference. Satellites, vibrations and surfaces are left out.", "The level's depth is from the crystal's own cell, and the screening part from two runs of the supercell with the same settings, with the hole and without. There the hole's atom is a species of its own, and the others may have softer PAW files.", "The reference was calculated at its measured structure.", "The remaining notes are on the crystal's structure and ground state.", "In a wide-gap oxide of Ti, V, Nb, Ta, Mo or W, the gap in r²SCAN is typically 0 to 15% below the measured edge of absorption, by our tests."], "structure": {"cell": {"a": 6.125, "c": 14.634}, "sites": [["Ba", "6c", 0, 0, 0.2525], ["Sr", "3a", 0, 0, 0], ["W", "3b", 0, 0, 0.5], ["O", "18f", 0.0444, 0.4612, 0.2426]], "relaxed_in": "r²SCAN", "starting_structure": "a calculated one from the Materials Project"}, "values": {"binding_energy_from_the_valence_band_top_eV": 130.31, "binding_energy_shift_eV": -3.89, "initial_state_part_eV": -5.57, "screening_part_eV": 1.67, "counted_from": "the valence band's top", "reference_counted_from": "the Fermi level"}, "ground_state": {"method": "r²SCAN", "program": "our DFT code", "energy_above_hull_meV_per_atom": 0, "magnetic_order": "none"}, "run_times": {"this_property": ["Our DFT code, r²SCAN DFPT permittivity and Born charges with their ground state (10 atoms, 4×4×4 k-mesh, further k-points of its own for the field's response): 8 s on 16 vCPUs (AMD EPYC).", "pydefect, image-charge correction: 1 s on 4 vCPUs (AMD EPYC).", "Its runs, timed or not, include those on its reference."]}}